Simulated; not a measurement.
{"formula": "Pd2Si", "space_group": "P-62m", "property": "dilute substitutional solute", "of": {"solute": "Co"}, "method": {"name": "r²SCAN supercell, relaxed in a fixed cell and corrected for its strain", "program": "dft", "known_error": "In pure non-magnetic metals, plain r²SCAN missed 22 measured heats of solution by 0.13 eV on average and up to 0.5, 32 changes of volume by 0.6 Å³ and up to 3.8, with transition metals' the worst, and 18 bindings with a vacancy by 0.07 eV and up to 0.2, and all three heats at saturation were 0.3 to 0.7 eV too high; no compound was checked."}, "notes": ["One atom of Co took the place of one of Pd or Si in a supercell of 54 atoms that repeats every 9.5 Å, and the atoms were relaxed in the fixed cell. Each of four unlike sites was calculated.", "An element's sites are numbered in the order in which the structure lists them."], "values": {"heat_of_solution_from_its_element_eV": null, "heat_of_solution_at_saturation_eV": null, "change_of_volume_Å3_per_solute_atom": null}, "structure": {"cell": {"a": 6.463, "c": 3.51}, "sites": [["Pd", "3f", 0.3937, 0, 0], ["Pd", "3g", 0.7355, 0, 0.5], ["Si", "1a", 0, 0, 0], ["Si", "2d", "1/3", "2/3", 0.5]], "relaxed_in": "r²SCAN", "starting_structure": "a measured one from the Crystallography Open Database"}, "ground_state": {"method": "r²SCAN", "program": "dft", "energy_above_hull_meV_per_atom": 0, "magnetic_order": "none"}, "notes_on_the_results": {"notes": ["With the Co on Si2, a check fails. Of the 18 atoms over 5.1 Å away, it moves 1 by more than the 0.5 Å that is allowed. The largest such move is Si's 0.70 Å, so the supercell may be too small for it, or the crystal unstable. So the numbers below are only as calculated, and none counts as a value.", "Its heat of solution on Pd2 is −0.05 eV, counted from ferromagnetic fcc Co (space group Fm-3m, lower in r²SCAN than its usual form), so dissolving it gives off heat. That is for the growth of the host that favours the solute most, with a chemical potential, counted from the element at 0 K, of −1.02 eV for Pd, in equilibrium with elemental Si. The heat would be 0.22 eV on Pd1, 0.63 eV on Si2 and 1.79 eV on Si1, in the growth that favours each. So those differences needn't be site preferences. The Co prefers the site of Pd2 to that of Si2 by 1.96 eV where the host is grown poorest in Pd, and the site of Pd2 to that of Si2 by 0.03 eV where it is poorest in Si. At saturation the heat on Pd2 is 0.43 eV, with chemical potentials, counted from the elements at 0 K, of 0.00 eV for Co and −0.55 eV for Pd, in equilibrium with solid Co₃Si (structure by analogy) and solid CoSi from the Materials Project. That heat depends on how stable solid Co₃Si really is, for which only a predicted structure was used. The higher the heat at saturation, the less dissolves. r²SCAN puts the magnetic metal Co too low in energy beside many of its compounds, so a heat that is counted from it may be some tenths of an eV too high, above all where the solute loses its moment.", "With the Co on Pd2, relaxing moves the nearest atoms: 4 Si by 0.14 Å inwards on average; 6 Pd by 0.05 Å inwards on average. The Co ends 0.05 Å off the site, and as nearest neighbours has 4 Si at 2.29 Å and 6 Pd at 2.79 to 2.83 Å. By the cell's stress and the host's bulk modulus, each atom of Co would shrink the crystal by 4.8 Å³, or 34% of a mean atom's volume. For the fixed cell's strain, 0.01 eV has been taken off its energy there. The Co has next to no moment.", "On Pd1 the Co would change the volume by −1.4 Å³, has a moment of 1.94 μB, and has 5 Si at 2.64 to 2.69 Å and 6 Pd at 2.72 to 2.84 Å. On Si1 it would change the volume by +2.7 Å³, has a moment of 2.41 μB, and has 9 Pd at 2.50 to 2.59 Å.", "No site between the atoms was calculated. Each cell was relaxed again after the Co had been pushed 0.3 Å off its place, so that no symmetry could hold it. That gained no more than 0.02 eV. A lower form may still have been missed. Zero-point motion and the entropy of vibrations are left out."]}, "run_times": {"this_property": ["Choice of a supercell: 2 s on 16 vCPUs (AMD EPYC).", "r²SCAN single point, 3 runs (9 atoms, 1,458 k-points): 24 to 33 s each on 4 vCPUs, summing to 87 s.", "r²SCAN single point, 8 runs (54 atoms): from 80 s (3×3×3 k-mesh, spin-polarised) to 9.6 min (243 k-points, spin-polarised) on 16 vCPUs (AMD EPYC), summing to 35 min.", "r²SCAN relaxation in a fixed cell, 17 runs (54 atoms, 3×3×3 k-mesh): from 35 s (4 steps) to 7.4 min (spin-polarised, 5 steps) on 16 vCPUs (AMD EPYC), summing to 45 min.", "Together these used 22 vCPU-hours.", "Its runs, timed or not, include those on the perfect crystal, but not any shared ones behind its elements' energies and its competing phases."]}}